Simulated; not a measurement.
{"material": "amorphous SiO₂/largely crystalline HfO₂ with an oxide layer of 75% Yb and 25% Sr", "family": "dipole layers between amorphous silica and largely crystalline hafnia", "design": {"dopant": "Yb", "codopant": "Sr", "share": 25}, "added_cations_1e14_per_cm2": {"Sr": 1.81, "Yb": 5.44}, "method": "Learned potentials made this structure. NEP89 quenched the two films, and PET-MAD relaxed them, and then, with every mass set to 25 u, melted the middle of the stack at 5000 K, held it at 3200 K for 4.5 ps, cooled it to 1400 K in 9 ps and then to 100 K, and relaxed it. r²SCAN in VASP at 420 eV (PAW, Γ point, dipole correction) then relaxed it for up to 12 steps, towards 0.12 eV/Å. Atoms tagged 0 stayed where the potentials put them, and those tagged 2 moved as one body. A threshold shift is the vacuum step of a blank, which is the same stack with a layer of HfO₂, less this stack's. The learned potential is poor for open 4f shells, so it melted Lu in place of Yb, and only the DFT relaxation tells the two apart. There Yb is trivalent, with its 4f electrons held in the core, so their levels are left out of the gap. Our DFT code has no PAW file of Eu, Gd or Yb with 4f in the core, so VASP calculated these cells. The undoped ones are our DFT code's.", "check_against_measurements": "This method missed its check: for six elements, differences between mean shifts were 0.32 V off, where 0.25 was allowed and predicting no change gives 0.44. That supports a large change's direction, and not its size. The other quantities are unchecked. Measured with Sr alone, in other stacks: the most negative of five caps of unknown dose (Kirsch et al., Applied Physics Letters, 2008), whose shifts were 0.25 to 0.6 V in size (Sivasubramani et al., VLSI Symposium 2007). No measured shift was compared for Yb.", "limits": "There is no silicon channel, gate metal or fixed charge, and the layer was put at the interface by hand. The potentials have no explicit long-range electrostatics. PET-MAD's energies favour large dipoles more than r²SCAN's do, so it probably exaggerates differences between layers. The slab's free faces can set its gap. The melt's height is fixed by an assumed volume for each oxide, which the added thickness mostly repeats.", "note": "This is one small glass. Its step scatters from glass to glass by 0.6 to 1.2 V, depending on the layer, so only the mean of many is a prediction. A state's shares are of its weight inside VASP's PAW spheres, and another division would give other shares.", "zero_of_the_shifts": "The blank only adds HfO₂ to HfO₂, which should shift nothing, yet its vacuum step lies 0.26 ± 0.05 V from that of the stack with no layer, for an unknown cause. So the zero of these shifts is unsure by about that much, and those from the blank were mostly more negative than the measured ones.", "threshold_shift_of_all_cells_V": {"mean": -0.468, "standard_error": 0.078, "cells": 127, "mean_from_the_stack_with_no_layer": -0.205}, "r2SCAN": {"vacuum_step_hafnia_less_silica_eV": -1.978, "slab_gap_eV": 3.832, "highest_filled_state_shares": {"Si": 0.01, "O": 0.94, "Hf": 0.0, "Yb": 0.05, "Sr": 0.0}, "lowest_empty_state_shares": {"Si": 0.0, "O": 0.14, "Hf": 0.86, "Yb": 0.0, "Sr": 0.0}, "threshold_shift_V": 0.066, "largest_force_left_eV_per_angstrom": 0.184, "dopants": {"Sr": {"effective_coordination_number": 5.12, "oxygen_bond_angstrom": 2.588, "share_of_its_oxygens_on_Si": 0.5, "share_of_its_oxygens_on_Hf": 0.67}, "Yb": {"effective_coordination_number": 5.22, "oxygen_bond_angstrom": 2.177, "share_of_its_oxygens_on_Si": 0.7, "share_of_its_oxygens_on_Hf": 0.37}}, "Si_O_Si_bridges": 37, "oxygens_on_one_Si": 22, "O_O_bonds": 0}, "structure_from_the_learned_potentials": {"cell_angstrom": [10.5, 10.5, 29.0], "elements": "Si Si O O O O Si Si O Si Si Si O O Si O O O O O Si Si Si O Si Si O O Si Si O Si O O O O O Si Si O O O O O O O O O O O Si O Si O O O Si O O O Si O O O O O O O O Si Si O O O O O O O O Hf Hf O Hf Hf O O Hf O O Hf Hf O O O Hf O O O O O O O Hf O O Hf Hf Hf Hf O O Hf Hf O O O Hf Hf O O O O O O Hf O O Hf Hf O O O O Hf O O Hf O O O Hf O Hf O Yb O O O O O O O O Yb Sr O Yb Yb O Yb Yb O Sr", "tags": "0101000101110111110101010110000011101111000110111011010110100001100110101222221122222221122112121212111111122221122122211121221212122111112211111111111111111111111", "positions_angstrom": [[0.085, 1.847, 6.228], [0.978, 8.005, 9.164], [5.733, 1.923, 8.891], [4.104, 1.89, 11.949], [9.48, 2.924, 5.597], [9.494, 8.159, 6.168], [8.336, 3.964, 6.224], [3.91, 9.41, 14.908], [6.788, 7.422, 5.939], [3.217, 1.113, 13.06], [6.908, 0.931, 9.376], [6.35, 8.468, 16.551], [6.843, 3.628, 5.65], [5.385, 4.256, 11.846], [6.738, 3.903, 12.704], [4.375, 0.103, 13.8], [0.14, 0.808, 14.475], [9.672, 7.871, 12.915], [8.656, 5.58, 6.12], [8.38, 5.685, 10.393], [0.212, 9.227, 6.52], [9.08, 4.346, 11.094], [4.4, 2.756, 8.496], [0.286, 2.351, 12.411], [8.275, 7.118, 6.6], [8.932, 6.921, 9.538], [0.808, 8.527, 10.71], [4.267, 8.167, 5.157], [3.259, 9.254, 5.907], [3.869, 7.798, 8.276], [1.657, 8.867, 5.796], [5.261, 3.991, 5.911], [7.964, 0.387, 14.599], [7.859, 3.432, 11.615], [2.511, 9.833, 15.545], [4.216, 2.88, 5.286], [6.332, 8.742, 12.496], [9.299, 0.633, 15.472], [3.987, 3.486, 11.445], [6.709, 7.559, 15.307], [1.594, 2.156, 5.679], [10.28, 0.24, 6.032], [2.362, 7.375, 8.703], [4.765, 7.955, 9.592], [4.981, 9.436, 16.194], [8.092, 7.309, 8.221], [8.383, 1.59, 9.311], [3.927, 7.941, 14.291], [8.743, 8.274, 10.514], [3.715, 9.208, 7.478], [0.42, 0.841, 12.821], [6.864, 10.027, 8.634], [5.203, 6.975, 5.836], [2.823, 4.228, 18.192], [8.313, 3.641, 7.805], [9.89, 10.31, 12.05], [9.954, 8.756, 11.603], [0.012, 2.103, 7.83], [10.456, 6.732, 9.098], [4.516, 6.73, 7.276], [3.172, 1.799, 5.956], [5.078, 5.465, 5.211], [3.427, 1.845, 7.567], [9.912, 4.857, 12.381], [9.914, 3.631, 9.915], [3.462, 0.288, 5.4], [4.916, 3.97, 7.523], [6.473, 2.652, 13.689], [6.65, 0.481, 10.951], [9.313, 2.744, 8.698], [2.973, 4.117, 16.496], [0.502, 9.185, 8.138], [8.19, 9.361, 20.165], [4.319, 4.247, 22.03], [1.842, 2.491, 23.788], [4.651, 5.996, 23.842], [9.901, 2.489, 23.842], [1.842, 5.994, 23.789], [1.948, 0.227, 12.544], [9.302, 5.873, 17.845], [3.208, 9.493, 22.315], [7.091, 9.495, 23.786], [5.796, 7.742, 23.416], [0.545, 4.239, 23.417], [4.319, 0.744, 22.031], [1.791, 7.744, 21.829], [0.544, 7.74, 23.416], [3.028, 0.633, 18.109], [8.585, 0.765, 18.575], [0.547, 0.74, 23.418], [8.459, 9.492, 22.315], [5.563, 6.093, 19.94], [3.605, 5.61, 16.338], [9.571, 0.741, 22.03], [9.443, 6.172, 13.894], [7.041, 7.74, 21.829], [5.802, 2.503, 20.059], [1.842, 9.492, 23.788], [0.086, 4.462, 18.558], [7.093, 5.995, 23.789], [0.766, 1.61, 17.862], [2.954, 9.54, 20.125], [6.858, 4.252, 19.71], [9.292, 6.067, 15.914], [8.091, 4.119, 17.97], [1.686, 7.906, 19.625], [1.565, 4.037, 19.805], [3.208, 5.996, 22.315], [5.794, 0.742, 23.417], [4.65, 9.492, 23.842], [7.089, 2.492, 23.787], [4.343, 9.617, 18.419], [9.197, 9.355, 18.194], [9.902, 5.99, 23.84], [1.791, 4.243, 21.832], [5.449, 4.332, 18.149], [8.458, 2.49, 22.316], [8.459, 5.991, 22.315], [4.648, 2.496, 23.843], [5.681, 9.438, 19.875], [2.906, 2.469, 20.172], [0.381, 7.213, 18.241], [9.569, 4.238, 22.031], [8.246, 2.644, 20.148], [3.208, 2.495, 22.315], [7.041, 0.742, 21.831], [0.363, 2.417, 20.119], [5.794, 4.244, 23.418], [9.529, 2.57, 18.421], [7.039, 4.244, 21.832], [8.184, 5.911, 20.153], [1.791, 0.745, 21.83], [9.57, 7.742, 22.028], [6.891, 7.674, 19.754], [8.255, 7.522, 18.244], [2.683, 5.997, 20.035], [6.918, 0.755, 19.732], [2.609, 2.123, 14.119], [4.32, 7.744, 22.028], [9.901, 9.49, 23.842], [1.567, 0.798, 19.613], [9.1, 2.033, 16.318], [4.216, 5.978, 18.417], [1.594, 3.754, 15.783], [6.471, 8.844, 10.291], [3.761, 3.376, 9.836], [5.632, 7.653, 17.85], [7.224, 5.327, 13.42], [3.905, 2.771, 16.397], [0.818, 5.93, 14.195], [2.833, 4.287, 12.163], [5.627, 0.819, 18.127], [9.908, 9.93, 16.417], [4.327, 2.461, 18.56], [6.707, 2.647, 16.107], [7.364, 9.517, 17.157], [6.554, 0.427, 13.037], [1.309, 3.912, 13.471], [3.102, 7.858, 18.161], [1.938, 1.37, 16.082], [5.76, 7.088, 13.558], [0.45, 9.593, 19.401], [1.754, 7.35, 15.864]]}, "structure_after_r2SCAN": {"cell_angstrom": [10.5, 10.5, 29.0], "elements": "Si Si O O O O Si Si O Si Si Si O O Si O O O O O Si Si Si O Si Si O O Si Si O Si O O O O O Si Si O O O O O O O O O O O Si O Si O O O Si O O O Si O O O O O O O O Si Si O O O O O O O O Hf Hf O Hf Hf O O Hf O O Hf Hf O O O Hf O O O O O O O Hf O O Hf Hf Hf Hf O O Hf Hf O O O Hf Hf O O O O O O Hf O O Hf Hf O O O O Hf O O Hf O O O Hf O Hf O Yb O O O O O O O O Yb Sr O Yb Yb O Yb Yb O Sr", "tags": "0101000101110111110101010110000011101111000110111011010110100001100110101222221122222221122112121212111111122221122122211121221212122111112211111111111111111111111", "positions_angstrom": [[0.085, 1.847, 6.228], [0.968, 7.981, 9.151], [5.733, 1.923, 8.891], [3.974, 1.871, 11.833], [9.48, 2.924, 5.597], [9.494, 8.159, 6.168], [8.336, 3.964, 6.224], [3.764, 9.268, 14.667], [6.788, 7.422, 5.939], [3.093, 1.038, 12.901], [6.91, 0.907, 9.309], [6.166, 8.273, 16.335], [6.843, 3.628, 5.65], [5.183, 4.281, 11.926], [6.598, 3.805, 12.616], [4.237, -0.005, 13.611], [0.037, 0.653, 14.387], [9.609, 7.767, 12.895], [8.656, 5.58, 6.12], [8.324, 5.649, 10.337], [0.212, 9.227, 6.52], [8.938, 4.282, 11.044], [4.4, 2.756, 8.496], [0.074, 2.258, 12.357], [8.275, 7.118, 6.6], [8.94, 6.862, 9.503], [0.778, 8.433, 10.72], [4.267, 8.167, 5.157], [3.259, 9.254, 5.907], [3.869, 7.798, 8.276], [1.657, 8.867, 5.796], [5.261, 3.991, 5.911], [7.86, 0.175, 14.44], [7.642, 3.403, 11.432], [2.365, 9.68, 15.314], [4.216, 2.88, 5.286], [6.256, 8.612, 12.346], [9.163, 0.438, 15.337], [3.825, 3.482, 11.401], [6.51, 7.381, 15.074], [1.594, 2.156, 5.679], [10.28, 0.24, 6.032], [2.362, 7.375, 8.703], [4.758, 7.922, 9.597], [4.807, 9.25, 15.975], [8.092, 7.309, 8.221], [8.382, 1.573, 9.285], [3.783, 7.815, 14.011], [8.735, 8.196, 10.481], [3.715, 9.208, 7.478], [0.293, 0.749, 12.725], [6.864, 10.027, 8.516], [5.203, 6.975, 5.836], [2.638, 4.041, 18.005], [8.313, 3.641, 7.805], [9.769, 10.207, 11.992], [9.908, 8.654, 11.589], [0.012, 2.103, 7.83], [10.459, 6.687, 9.05], [4.516, 6.73, 7.276], [3.172, 1.799, 5.956], [5.078, 5.465, 5.211], [3.427, 1.845, 7.567], [9.708, 4.736, 12.382], [9.885, 3.616, 9.93], [3.462, 0.288, 5.4], [4.916, 3.97, 7.523], [6.374, 2.508, 13.547], [6.64, 0.39, 10.86], [9.313, 2.744, 8.698], [2.789, 3.948, 16.315], [0.502, 9.185, 8.138], [7.976, 9.145, 19.957], [4.099, 4.035, 21.796], [1.622, 2.279, 23.554], [4.431, 5.784, 23.608], [9.681, 2.277, 23.608], [1.622, 5.782, 23.555], [1.818, 0.171, 12.372], [9.075, 5.66, 17.746], [2.988, 9.281, 22.081], [6.871, 9.283, 23.552], [5.576, 7.53, 23.182], [0.325, 4.027, 23.184], [4.099, 0.532, 21.797], [1.571, 7.532, 21.595], [0.324, 7.528, 23.182], [2.837, 0.424, 17.896], [8.424, 0.54, 18.414], [0.327, 0.528, 23.184], [8.239, 9.28, 22.081], [5.359, 5.905, 19.729], [3.426, 5.439, 16.158], [9.351, 0.529, 21.796], [9.235, 6.067, 13.843], [6.821, 7.528, 21.595], [5.617, 2.291, 19.836], [1.622, 9.28, 23.554], [-0.125, 4.258, 18.405], [6.873, 5.783, 23.555], [0.607, 1.456, 17.681], [2.762, 9.338, 19.914], [6.651, 4.038, 19.5], [9.004, 5.831, 15.83], [7.889, 3.893, 17.801], [1.489, 7.713, 19.42], [1.368, 3.811, 19.591], [2.988, 5.784, 22.081], [5.574, 0.53, 23.183], [4.43, 9.281, 23.608], [6.869, 2.28, 23.553], [4.146, 9.419, 18.203], [9.008, 9.122, 18.018], [9.682, 5.778, 23.606], [1.571, 4.031, 21.598], [5.251, 4.145, 17.961], [8.238, 2.278, 22.082], [8.239, 5.779, 22.081], [4.428, 2.284, 23.609], [5.474, 9.223, 19.658], [2.709, 2.258, 19.96], [0.136, 7.034, 18.098], [9.349, 4.027, 21.797], [8.044, 2.429, 19.947], [2.988, 2.283, 22.081], [6.821, 0.53, 21.597], [0.168, 2.198, 19.926], [5.574, 4.032, 23.184], [9.338, 2.358, 18.241], [6.819, 4.032, 21.598], [7.985, 5.691, 19.928], [1.571, 0.533, 21.596], [9.35, 7.53, 21.794], [6.661, 7.485, 19.535], [8.027, 7.32, 18.06], [2.483, 5.801, 19.83], [6.727, 0.539, 19.506], [2.454, 2.016, 13.974], [4.1, 7.533, 21.794], [9.681, 9.278, 23.608], [1.368, 0.596, 19.398], [8.913, 1.828, 16.186], [4.019, 5.788, 18.221], [1.397, 3.573, 15.642], [6.518, 8.779, 10.144], [3.725, 3.42, 9.79], [5.421, 7.461, 17.628], [7.127, 5.192, 13.356], [3.734, 2.61, 16.216], [0.596, 5.796, 14.172], [2.612, 4.234, 12.068], [5.427, 0.596, 17.934], [9.751, 9.715, 16.273], [4.134, 2.254, 18.355], [6.549, 2.604, 15.942], [7.183, 9.308, 16.978], [6.461, 0.255, 12.905], [1.1, 3.821, 13.385], [2.897, 7.666, 17.96], [1.779, 1.199, 15.903], [5.584, 6.928, 13.275], [0.268, 9.4, 19.193], [1.592, 7.264, 15.692]]}, "run_times": ["melt and quench of 2 cells with the learned potential PET-MAD, 64 runs (163 atoms): 2,283 to 5,986 s each on 4 vCPUs (AMD EPYC, Intel Xeon).", "r²SCAN relaxation in VASP, 127 runs (163 atoms): 1,312 to 5,011 s each on 16 vCPUs (AMD EPYC, Intel Xeon).", "HSE06 single point in VASP, 4 runs (163 atoms): 970 to 1,998 s each on 16 vCPUs (AMD EPYC)."]}